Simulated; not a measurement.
{"formula": "CsSnCl3", "space_group": "Pm-3m", "property": "Mössbauer parameters", "of": {"nucleus": "119Sn"}, "method": {"name": "r²SCAN+rVV10", "program": "dft", "known_error": "In our tests its isomer shifts missed 27 measured ones by 0.12 mm/s on average, and its splittings were typically a quarter off, and too large for tin(II)."}, "notes": ["The parameters are for atoms at rest. Velocities are for the γ ray of 23.87 keV.", "The isomer shift is against CaSnO₃ or SnO₂, from the density at the nucleus by a straight line that is fitted to the measured shifts of 27 sites. How well it ranks similar crystals hasn't been tested.", "The values leave out spin–orbit coupling.", "The remaining notes are on the crystal's structure and ground state.", "A real form can lie above another if it is made at high pressure or temperature. DFT can also misrank two forms, as r²SCAN puts rutile above anatase, and hcp Co above bcc.", "With spin–orbit coupling a gap in r²SCAN+rVV10 is usually too narrow, so it needn't be nearer the real one than the gap without."], "caution": "The crystal's structure or ground state is in some doubt; see the notes after the results.", "structure": {"cell": {"a": 5.521}, "sites": [["Cs", "1a", 0, 0, 0], ["Sn", "1b", 0.5, 0.5, 0.5], ["Cl", "3c", 0, 0.5, 0.5]], "relaxed_in": "r²SCAN+rVV10", "starting_structure": "a calculated one from the Materials Project"}, "values": {"sites": {"Sn": {"isomer_shift_mm_per_s": 4.19, "quadrupole_splitting_mm_per_s": 0}}}, "ground_state": {"method": "r²SCAN+rVV10", "program": "dft", "energy_above_hull_meV_per_atom": 27, "magnetic_order": "none"}, "notes_on_the_results": {"notes": ["By Löwdin's projections, Sn's valence shell holds 1.89 s and 1.42 p electrons. These counts move charge from anions to cations, so they compare only between sites with like neighbours, and to about 0.03 electron. In a few test crystals an s electron was worth about +3.6 mm/s of shift, and a p electron −0.4.", "The remaining notes are on the crystal's structure and ground state.", "The crystal lies 27 meV per atom above another structure of this formula, a measured one (COD 1527954) in space group P2_1/c.", "At its size, the gap in r²SCAN+rVV10 is typically 20 to 40% too narrow, by our tests, and can be under half the real one."]}, "run_times": {"this_property": ["r²SCAN+rVV10 single point with electric field gradients (5 atoms, 256 k-points): 8 s on 4 vCPUs (AMD EPYC).", "r²SCAN+rVV10 single point (5 atoms, 256 k-points): 6 s on 4 vCPUs (AMD EPYC).", "Together these used 56 vCPU-seconds."]}}